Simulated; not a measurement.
{"series": "Wet etching by HF, with 4 further water molecules: Si–NH₂, with NH₂ or OH on the centre", "what_changes": "the number of OH groups on the centre", "about": "These values are gathered from the members' own records, and the series may have further members that aren't given here. A pair of members is compared in the methods that have both. The methods disagree on it if two put it in opposite orders, each by more than any stated margin, and it's otherwise too close to tell if one is within that margin. Signs are counted likewise. A percentage is null where the mean size is within the margin. Agreement between methods doesn't show that they're right.", "quantities": [{"quantity": "the free-energy barrier at 25 °C, in kJ/mol, as the largest rise from the separate reactants, their complex or an intermediate", "methods_and_checks": ["Each cluster is a free molecule, whose name gives the bond that breaks after a dash, or as atoms 1 and 2 of its SMILES, and one step's rate isn't a film's etch rate. The functionals' values are def2-TZVPD single points by PySCF 2.15.1, in SMD water unless another continuum is named, on B3LYP-D4's structures, which a learned potential proposed, and with B3LYP-D4's vibrations. Any CCSD(T) is Psi4 1.11's DLPNO, with MP2's correction to the basis limit and ωB97M-V's solvation. The separate reactants are the cluster alone, and the etchant with its waters, each at 1 mol/L but for water, which is pure. Every method's barrier is along the path whose top is the lowest found by ωB97M-V, though it may start from a minimum beside that path, and every method's highest free energy is on that same path, which needn't be the lowest by the other methods. These calculations missed their check against measurements. ωB97M-V's barriers are 13 kJ/mol (17%) off on average for molecules in water, and order 49 of 53 clearly different pairs rightly, but its differences are about as far off as the measured ones are large. Against films' etch rates it's 27 kJ/mol (30%) off for Si, Ge and their compounds, and 44 (54%) too low for metals' oxides. It orders only 24 of 35 clear pairs of films rightly, and wrongly makes nitride faster than silica in dilute HF, and Ge slower than Si in H₂O₂."], "members": [{"member": "Si(NH₂)₃–NH₂", "note": "Associative.", "ωB97M-V": 18.0, "PBE0-D3(BJ)": 25.9, "r²SCAN-D4": 23.2, "LC-ωPBE-D3(BJ)": 23.6, "CCSD(T)": 18.5, "ωB97M-V in C-PCM": 23.1}, {"member": "Si(OH)₃–NH₂", "note": "Associative.", "ωB97M-V": 15.7, "PBE0-D3(BJ)": 19.5, "r²SCAN-D4": 15.8, "LC-ωPBE-D3(BJ)": 22.8, "CCSD(T)": 15.8, "ωB97M-V in C-PCM": 14.4}], "agreement": {"margin": 4.0, "all methods": {"on_each_member's_sign": {"agree": 2, "disagree": 0}, "on_each_pair's_order": {"agree": 0, "disagree": 0, "too_close_to_tell": 1}}, "PBE0-D3(BJ) against ωB97M-V": {"on_each_member's_sign": {"agree": 2, "disagree": 0}, "on_each_pair's_order": {"agree": 0, "disagree": 0, "too_close_to_tell": 1}, "mean_difference": 5.85, "mean_absolute_difference_as_percent_of_the_mean_size": 34.7, "mean_absolute_difference_in_changes_between_members_as_percent_of_their_mean_size": null}, "r²SCAN-D4 against ωB97M-V": {"on_each_member's_sign": {"agree": 2, "disagree": 0}, "on_each_pair's_order": {"agree": 0, "disagree": 0, "too_close_to_tell": 1}, "mean_difference": 2.65, "mean_absolute_difference_as_percent_of_the_mean_size": 15.7, "mean_absolute_difference_in_changes_between_members_as_percent_of_their_mean_size": null}, "LC-ωPBE-D3(BJ) against ωB97M-V": {"on_each_member's_sign": {"agree": 2, "disagree": 0}, "on_each_pair's_order": {"agree": 0, "disagree": 0, "too_close_to_tell": 1}, "mean_difference": 6.35, "mean_absolute_difference_as_percent_of_the_mean_size": 37.7, "mean_absolute_difference_in_changes_between_members_as_percent_of_their_mean_size": null}, "CCSD(T) against ωB97M-V": {"on_each_member's_sign": {"agree": 2, "disagree": 0}, "on_each_pair's_order": {"agree": 0, "disagree": 0, "too_close_to_tell": 1}, "mean_difference": 0.3, "mean_absolute_difference_as_percent_of_the_mean_size": 1.8, "mean_absolute_difference_in_changes_between_members_as_percent_of_their_mean_size": null}, "ωB97M-V in C-PCM against ωB97M-V": {"on_each_member's_sign": {"agree": 2, "disagree": 0}, "on_each_pair's_order": {"agree": 0, "disagree": 0, "too_close_to_tell": 1}, "mean_difference": 1.9, "mean_absolute_difference_as_percent_of_the_mean_size": 19.0, "mean_absolute_difference_in_changes_between_members_as_percent_of_their_mean_size": null}}}, {"quantity": "the path's highest free energy above the separate reactants at 25 °C, in kJ/mol", "methods_and_checks": ["Each cluster is a free molecule, whose name gives the bond that breaks after a dash, or as atoms 1 and 2 of its SMILES, and one step's rate isn't a film's etch rate. The functionals' values are def2-TZVPD single points by PySCF 2.15.1, in SMD water unless another continuum is named, on B3LYP-D4's structures, which a learned potential proposed, and with B3LYP-D4's vibrations. Any CCSD(T) is Psi4 1.11's DLPNO, with MP2's correction to the basis limit and ωB97M-V's solvation. The separate reactants are the cluster alone, and the etchant with its waters, each at 1 mol/L but for water, which is pure. Every method's barrier is along the path whose top is the lowest found by ωB97M-V, though it may start from a minimum beside that path, and every method's highest free energy is on that same path, which needn't be the lowest by the other methods. These calculations missed their check against measurements. ωB97M-V's barriers are 13 kJ/mol (17%) off on average for molecules in water, and order 49 of 53 clearly different pairs rightly, but its differences are about as far off as the measured ones are large. Against films' etch rates it's 27 kJ/mol (30%) off for Si, Ge and their compounds, and 44 (54%) too low for metals' oxides. It orders only 24 of 35 clear pairs of films rightly, and wrongly makes nitride faster than silica in dilute HF, and Ge slower than Si in H₂O₂."], "members": [{"member": "Si(NH₂)₃–NH₂", "ωB97M-V": 12.0, "PBE0-D3(BJ)": 14.4, "r²SCAN-D4": 7.0, "LC-ωPBE-D3(BJ)": 13.6, "CCSD(T)": 18.2, "ωB97M-V in C-PCM": 23.1}, {"member": "Si(OH)₃–NH₂", "ωB97M-V": 10.1, "PBE0-D3(BJ)": 13.1, "r²SCAN-D4": 0.4, "LC-ωPBE-D3(BJ)": 14.3, "CCSD(T)": 15.8, "ωB97M-V in C-PCM": 14.4}], "agreement": {"margin": 4.0, "all methods": {"on_each_member's_sign": {"agree": 1, "disagree": 0, "too_close_to_tell": 1}, "on_each_pair's_order": {"agree": 0, "disagree": 0, "too_close_to_tell": 1}}, "PBE0-D3(BJ) against ωB97M-V": {"on_each_member's_sign": {"agree": 2, "disagree": 0}, "on_each_pair's_order": {"agree": 0, "disagree": 0, "too_close_to_tell": 1}, "mean_difference": 2.7, "mean_absolute_difference_as_percent_of_the_mean_size": 24.4, "mean_absolute_difference_in_changes_between_members_as_percent_of_their_mean_size": null}, "r²SCAN-D4 against ωB97M-V": {"on_each_member's_sign": {"agree": 1, "disagree": 0, "too_close_to_tell": 1}, "on_each_pair's_order": {"agree": 0, "disagree": 0, "too_close_to_tell": 1}, "mean_difference": -7.35, "mean_absolute_difference_as_percent_of_the_mean_size": 66.5, "mean_absolute_difference_in_changes_between_members_as_percent_of_their_mean_size": null}, "LC-ωPBE-D3(BJ) against ωB97M-V": {"on_each_member's_sign": {"agree": 2, "disagree": 0}, "on_each_pair's_order": {"agree": 0, "disagree": 0, "too_close_to_tell": 1}, "mean_difference": 2.9, "mean_absolute_difference_as_percent_of_the_mean_size": 26.2, "mean_absolute_difference_in_changes_between_members_as_percent_of_their_mean_size": null}, "CCSD(T) against ωB97M-V": {"on_each_member's_sign": {"agree": 2, "disagree": 0}, "on_each_pair's_order": {"agree": 0, "disagree": 0, "too_close_to_tell": 1}, "mean_difference": 5.95, "mean_absolute_difference_as_percent_of_the_mean_size": 53.8, "mean_absolute_difference_in_changes_between_members_as_percent_of_their_mean_size": null}, "ωB97M-V in C-PCM against ωB97M-V": {"on_each_member's_sign": {"agree": 2, "disagree": 0}, "on_each_pair's_order": {"agree": 0, "disagree": 0, "too_close_to_tell": 1}, "mean_difference": 7.7, "mean_absolute_difference_as_percent_of_the_mean_size": 69.7, "mean_absolute_difference_in_changes_between_members_as_percent_of_their_mean_size": null}}}, {"quantity": "the free energy of the whole reaction with the neutral reagent, between separate molecules with no explicit water at 25 °C, in kJ/mol", "methods_and_checks": ["Each cluster is a free molecule, whose name gives the bond that breaks after a dash, or as atoms 1 and 2 of its SMILES, and one step's rate isn't a film's etch rate. The functionals' values are def2-TZVPD single points by PySCF 2.15.1, in SMD water unless another continuum is named, on B3LYP-D4's structures, which a learned potential proposed, and with B3LYP-D4's vibrations. Any CCSD(T) is Psi4 1.11's DLPNO, with MP2's correction to the basis limit and ωB97M-V's solvation. The separate reactants are the cluster alone, and the etchant with its waters, each at 1 mol/L but for water, which is pure.", "Against eight measured equilibria, ωB97M-V's net reactions are 28 kJ/mol (109%) too favourable for the four in which HF replaces a borate's OH, and 6 (47%) off on average for the rest.", "Against the NBS tables (Wagman et al., J. Phys. Chem. Ref. Data 11, Suppl. 2, 1982), ωB97M-V in SMD hydrates a lone HF 14 kJ/mol (43%) too weakly, and a water 4 kJ/mol (16%) too strongly, which by itself makes the side with HF too high."], "members": [{"member": "Si(NH₂)₃–NH₂", "ωB97M-V": -97.4, "PBE0-D3(BJ)": -93.3, "r²SCAN-D4": -100.8, "LC-ωPBE-D3(BJ)": -94.6, "CCSD(T)": -95.3, "ωB97M-V in C-PCM": -98.0}, {"member": "Si(OH)₃–NH₂", "ωB97M-V": -78.5, "PBE0-D3(BJ)": -75.1, "r²SCAN-D4": -83.5, "LC-ωPBE-D3(BJ)": -74.2, "CCSD(T)": -80.0, "ωB97M-V in C-PCM": -81.8}], "agreement": {"margin": 4.0, "all methods": {"on_each_member's_sign": {"agree": 2, "disagree": 0}, "on_each_pair's_order": {"agree": 1, "disagree": 0}}, "PBE0-D3(BJ) against ωB97M-V": {"on_each_member's_sign": {"agree": 2, "disagree": 0}, "on_each_pair's_order": {"agree": 1, "disagree": 0}, "mean_difference": 3.75, "mean_absolute_difference_as_percent_of_the_mean_size": 4.3, "mean_absolute_difference_in_changes_between_members_as_percent_of_their_mean_size": 3.7}, "r²SCAN-D4 against ωB97M-V": {"on_each_member's_sign": {"agree": 2, "disagree": 0}, "on_each_pair's_order": {"agree": 1, "disagree": 0}, "mean_difference": -4.2, "mean_absolute_difference_as_percent_of_the_mean_size": 4.8, "mean_absolute_difference_in_changes_between_members_as_percent_of_their_mean_size": 8.5}, "LC-ωPBE-D3(BJ) against ωB97M-V": {"on_each_member's_sign": {"agree": 2, "disagree": 0}, "on_each_pair's_order": {"agree": 1, "disagree": 0}, "mean_difference": 3.55, "mean_absolute_difference_as_percent_of_the_mean_size": 4.0, "mean_absolute_difference_in_changes_between_members_as_percent_of_their_mean_size": 7.9}, "CCSD(T) against ωB97M-V": {"on_each_member's_sign": {"agree": 2, "disagree": 0}, "on_each_pair's_order": {"agree": 1, "disagree": 0}, "mean_difference": 0.3, "mean_absolute_difference_as_percent_of_the_mean_size": 2.0, "mean_absolute_difference_in_changes_between_members_as_percent_of_their_mean_size": 19.0}, "ωB97M-V in C-PCM against ωB97M-V": {"on_each_member's_sign": {"agree": 2, "disagree": 0}, "on_each_pair's_order": {"agree": 1, "disagree": 0}, "mean_difference": -1.95, "mean_absolute_difference_as_percent_of_the_mean_size": 2.2, "mean_absolute_difference_in_changes_between_members_as_percent_of_their_mean_size": 14.3}}}]}